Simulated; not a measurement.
{"formula": "YSb3Se6", "space_group": "P2_1/m", "property": "Mössbauer parameters", "of": {"nucleus": "121Sb"}, "method": {"name": "r²SCAN+rVV10", "program": "dft", "known_error": "In our tests its isomer shifts missed 16 measured ones by 0.5 mm/s on average, and its quadrupole couplings missed 83 measured ones of various elements, three of them Sb's, by 10% in the median."}, "notes": ["The parameters are for atoms at rest. Velocities are for the γ ray of 37.13 keV. The coupling is eQVzz, for the ground level's tabulated quadrupole moment Q of −543 mb (Stone, IAEA, INDC(NDS)-0833, 2021). A site's number counts its element's sites in the structure's order.", "The isomer shift is against InSb, from the density at the nucleus by a straight line that is fitted to the measured shifts of 16 sites. In our tests that line put InSb itself at +0.47 mm/s, and not at zero. How well it ranks similar crystals hasn't been tested.", "Spin–orbit coupling is left out, which can move the gradients at and beside Sb. In our tests it moved some heavy elements' by next to nothing, and Bi's in Bi₂Se₃ by over half.", "The remaining notes are on the crystal's structure and ground state.", "Without spin–orbit coupling, a narrow gap in r²SCAN+rVV10 of a compound of Sb, Te, Hg or Tl can be too wide as well as too narrow."], "structure": {"cell": {"a": 11.84, "b": 3.966, "c": 12.062, "beta": 101.63}, "sites": [["Y", "2e", 0.185, 0.25, 0.0266], ["Sb", "2e", 0.3383, 0.25, 0.4181], ["Sb", "2e", 0.5887, 0.25, 0.1595], ["Sb", "2e", 0.9723, 0.25, 0.7025], ["Se", "2e", 0.1207, 0.25, 0.452], ["Se", "2e", 0.2583, 0.25, 0.7934], ["Se", "2e", 0.6133, 0.25, 0.432], ["Se", "2e", 0.622, 0.25, 0.9529], ["Se", "2e", 0.7849, 0.25, 0.7837], ["Se", "2e", 0.9623, 0.25, 0.1083]], "relaxed_in": "r²SCAN+rVV10", "starting_structure": "a calculated one from the Alexandria database"}, "values": {"sites": {"Sb1": {"isomer_shift_mm_per_s": -6.07, "quadrupole_coupling_mm_per_s": 6.01, "Vzz_1e21_V_per_m2": -13.7, "asymmetry": 0.39, "Vzz_axis": "at 59° to its shortest bond (to Se)"}, "Sb2": {"isomer_shift_mm_per_s": -5.3, "quadrupole_coupling_mm_per_s": 8.31, "Vzz_1e21_V_per_m2": -18.9, "asymmetry": 0.19, "Vzz_axis": "at 38° to its shortest bond (to Se)"}, "Sb3": {"isomer_shift_mm_per_s": -6.24, "quadrupole_coupling_mm_per_s": 8.5, "Vzz_1e21_V_per_m2": -19.4, "asymmetry": 0.12, "Vzz_axis": "at 12° to its shortest bond (to Se)"}}, "mean_isomer_shift_mm_per_s": -5.87}, "ground_state": {"method": "r²SCAN+rVV10", "program": "dft", "energy_above_hull_meV_per_atom": 12, "magnetic_order": "none"}, "notes_on_the_results": {"notes": ["By Löwdin's projections, Sb1's valence shell holds 1.89 s and 2.48 p electrons, of which the p orbital along the axis of Vzz holds 0.91 electrons, and the two across it 0.79 each on average; Sb2's valence shell holds 1.86 s and 2.53 p electrons, of which the p orbital along the axis of Vzz holds 0.96 electrons, and the two across it 0.79 each on average; Sb3's valence shell holds 1.89 s and 2.47 p electrons, of which the p orbital along the axis of Vzz holds 0.91 electrons, and the two across it 0.78 each on average. These counts move charge from anions to cations, so they compare only between sites with like neighbours, and to about 0.03 electron. In our tests an imbalance of under 0.2 electron followed the gradient poorly. In a few test crystals an s electron was worth about −19 mm/s of shift, and a p electron +1."]}, "run_times": {"this_property": ["r²SCAN+rVV10 single point with electric field gradients (20 atoms, 72 k-points): 19 s on 16 vCPUs (AMD EPYC).", "r²SCAN+rVV10 single point (20 atoms, 72 k-points): 29 s on 16 vCPUs (AMD EPYC).", "Together these used 13 vCPU-minutes."]}}